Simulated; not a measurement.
{"formula": "KHF2", "space_group": "I4/mcm", "property": "the electronic and static permittivities, Born charges and optical vibrations at Γ", "method": {"name": "the dielectric response, starting from the crystal as relaxed in r²SCAN+rVV10", "program": "our DFT code", "run_in": "r²SCAN+rVV10", "as_run": ["Our DFT code calculated the response to a field by perturbation theory in r²SCAN, and the vibrations at Γ from displacements in r²SCAN+rVV10, for the relaxed crystal."], "by_quantity": ["birefringence: r²SCAN, of the electrons alone, at long wavelengths; in size", "electronic permittivity: r²SCAN", "refractive index: r²SCAN, of the electrons alone, at long wavelengths"], "in_general": "Perturbation theory gives the electronic permittivity and, except in most magnets, the Born charges. Where it can't take the ground state's functional, another stands in. Harmonic vibrations give the ions' part. Against measurements, r²SCAN's electronic permittivity was typically 5% off (HSE06's 2%), at worst 31% high or 66% low, and the top frequency 3%. Across 120 crystals, r²SCAN's static permittivity was typically 4% off below 20, and 21% above. Our DFT code gives the electrons' response and force constants. A repeat uses VASP. Our own scripts take slopes where runs give only forces or Berry phases, impose symmetry and sum rules, find the modes, and apply Gonze and Lee's formulas."}, "notes": ["Our DFT code calculated the response to a field by perturbation theory in r²SCAN, and the vibrations at Γ from displacements in r²SCAN+rVV10, for the relaxed crystal."], "values": {"electronic_permittivity": "1.9 (in r²SCAN)", "static_permittivity": 5.8, "refractive_index": "1.377 (in r²SCAN)", "birefringence": "0.023 (in r²SCAN)", "lowest_optical_vibration_at_Γ_in_cm⁻¹": 97, "highest_vibration_at_Γ_without_the_longitudinal_shift_in_cm⁻¹": 1377, "highest_vibration_at_Γ_with_the_longitudinal_shift_in_cm⁻¹": 1714}, "structure": {"cell": {"a": 5.574, "c": 6.654}, "sites": [["K", "4a", 0, 0, 0.25], ["H", "4d", 0, 0.5, 0], ["F", "8h", 0.1444, 0.6444, 0]], "relaxed_in": "r²SCAN+rVV10", "starting_structure": "a measured one from the Crystallography Open Database"}, "notes_on_the_results": {"notes": ["Electronic permittivity ε∞, with the ions held: 1.92 in the plane of a and b and 1.85 along c, with a mean of 1.90. Well below the gap and above the vibrations, the mean gives a refractive index of 1.377, and the birefringence is 0.023, with the lower index for a field along c.", "Born charges in e, as means over directions: K +1.16, H +0.93 (principal values +0.33, +0.39 and +2.05), F −1.04 (principal values −1.52, −0.84 and −0.76).", "Static permittivity, with the ions free and the cell held: 6.63 in the plane of a and b and 4.20 along c, with a mean of 5.82. Of the 3.93 that the ions add to the mean, 1.68 comes from the vibration at 142 cm⁻¹ (kinetic energy 70% F and 28% K), 0.75 from that at 178 cm⁻¹ (50% K and 49% F) and 0.64 from that at 203 cm⁻¹ (76% F and 22% K). The polar vibrations' mean frequency, weighted by what each adds and taken over inverse squares, is 179 cm⁻¹.", "Optical vibrations at Γ, without the longitudinal shift, in cm⁻¹: 97 (×2), 129, 142* (×2), 150, 167, 168 (×2), 178*, 203* (×2), 225, 640, 650, 1207* (×2), 1226*, 1280, 1377* (×2). Those marked * are infrared-active. The lowest one's kinetic energy is 51% K and 49% F, and the highest one's 98% H. With the field that a long polar wave brings, the highest frequency in any direction is 1714 cm⁻¹."]}, "run_times": {"this_calculation": ["Our DFT code, r²SCAN+rVV10 finite-difference Γ-point phonons with their ground state (8 atoms, 5×5×5 k-mesh): 4.1 min on 16 vCPUs (AMD EPYC).", "Our DFT code, r²SCAN DFPT permittivity and Born charges with their ground state (8 atoms, 5×5×5 k-mesh): 45 s on 4 vCPUs (Intel Xeon).", "Together these used 68 vCPU-minutes."]}}